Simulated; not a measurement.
{"formula": "Zr5Cr", "space_group": "C2/m", "property": "Bader charges", "method": {"name": "r²SCAN, with Bader's analysis of the density", "program": "our DFT code", "known_error": "In our tests on over 100 crystals, our DFT code's and VASP's mean charges of an element differed by 0.01 e in the median, and by about 0.3 e at most, in perchlorates, where our DFT code's match a calculation with all the electrons."}, "notes": ["Sites are numbered by element in the order of the structure's list, and are given only where an element's atoms differ by 0.05 e or more.", "A Bader charge is not an oxidation state: in a salt it's usually smaller, and in an alloy it also counts how the atoms share the space.", "Our own script averages the atoms' charges, and gives any maximum of the density on a bond between two like atoms of a non-metal or metalloid to those atoms.", "Electrons between the atoms, as in an electride, count as an atom's unless the density has a maximum there.", "The remaining notes are on the crystal's structure and ground state.", "r²SCAN puts the magnetic metals Cr, Fe and Co too low in energy beside many of their compounds, so one that has been made can seem unstable, most of all where that element is among its competing phases.", "r²SCAN can give a metal moments that are too large, or that the real one lacks, and can choose the wrong order."], "caution": "The crystal's structure or ground state is in some doubt; see the notes after the results.", "structure": {"cell": {"a": 11.139, "b": 3.384, "c": 7.483, "beta": 110.18}, "sites": [["Zr", "2a", 0, 0, 0], ["Zr", "4i", 0.3295, 0, 0.18], ["Zr", "4i", 0.3454, 0, 0.6515], ["Cr", "2c", 0, 0, 0.5]], "relaxed_in": "r²SCAN", "starting_structure": "a calculated one from the Alexandria database"}, "values": {"mean_charges_e": {"Zr": 0.21, "Cr": -1.06}, "charges_of_unlike_sites_e": {"Zr1": 0.16, "Zr2": 0.27, "Zr3": 0.17}, "mean_basin_volumes_Å3": {"Zr": 21.9, "Cr": 22.9}}, "ground_state": {"method": "r²SCAN", "program": "our DFT code", "energy_above_hull_meV_per_atom": 116, "magnetic_order": "antiferromagnetic"}, "notes_on_the_results": {"notes": ["The remaining notes are on the crystal's structure and ground state.", "The crystal's relaxation began in space group Cm with 6 atoms in the primitive cell, and ended within 0.03 Å of the higher symmetry of space group C2/m.", "In its magnetic order, a distortion strains the crystal by up to 0.3%, which is averaged out in the structure that is given."]}, "run_times": {"this_property": ["Our DFT code, r²SCAN single point with Bader charges (12 atoms, 384 k-points, spin-polarised): 2.1 min on 16 vCPUs (Intel Xeon)."]}}